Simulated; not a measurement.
{"formula": "Pd2Pt5Bi", "space_group": "Pbam", "property": "optical response and colour of a metal", "method": {"name": "r²SCAN", "program": "dft", "known_error": "In our tests on 21 metals, its reflectance near 633 nm missed the measured one by 4 percentage points in the median, but by 19 to 28 in copper, TiN and AuAl₂, and in an earlier test by 38 in VN."}, "notes": ["The spectrum is that of independent particles, without local fields or spin–orbit coupling. The free electrons' damping isn't calculated, but taken as 0.1 eV. The transitions between bands are smeared by 0.1 eV, and their lifetimes, which would smooth peaks and dips, are left out.", "A reflectance is a flat surface's at normal incidence, and the colour is that of its mirror reflection in daylight. They and ε are means over polarisations. The film is free-standing and has that mean ε, and the sunlight is AM1.5G. The sphere is far smaller than the wavelength, and a value for a range is a mean over photon energy.", "The lowest plasmon is taken as the first energy at which ε₁ rises through zero with an ε₂ under 2, or under 5 if that zero is sharp. The strongest peak of energy loss can lie far higher. Over 8 eV ε₁ often grazes zero, so the plasmon can be many eV wide, and another zero could have counted. Its energy hasn't been tested against measurement."], "values": {"unscreened_plasma_energy_of_free_electrons_eV": 3.45, "least_unscreened_plasma_energy_over_polarisations_eV": 3.17, "polarisation_of_plasmon_and_onset": "along a", "lowest_plasmon_eV": 21.97, "interband_onset_eV": null, "reflectance_percent": {"450 nm": 61, "550 nm": 65, "633 nm": 67, "650 nm": 68}, "permittivity_at_633_nm": {"ε1": -12, "ε2": 25}, "interband_ε2": {"0.5 eV": 141, "0.75 eV": 89, "1 eV": 59, "1.25 eV": 45, "1.5 eV": 38, "2 eV": 24, "3 eV": 14, "5 eV": 6.3}, "plasmonic_quality_−ε1/ε2_at_633_nm": 0.46, "colour_CIELAB": {"L*": 84, "a*": 0, "b*": 3, "C*": 4}, "sunlight_absorbed_by_an_opaque_piece_percent": 31, "daylight_through_a_10_nm_film_percent": 19, "width_of_hyperbolic_range_eV": 0.0, "absorption_of_a_small_sphere_in_water_um2_per_um3": {"400 to 700 nm": 14, "700 to 1350 nm": 3.3}, "mean_interband_ε2_from_800_to_2500_nm": 68}, "structure": {"cell": {"a": 5.675, "b": 11.331, "c": 4.045}, "sites": [["Pd", "4g", 0.2371, 0.377, 0], ["Pt", "2b", 0, 0, 0.5], ["Pt", "4g", 0.2249, 0.1329, 0], ["Pt", "4h", 0.0228, 0.751, 0.5], ["Bi", "2d", 0, 0.5, 0.5]], "relaxed_in": "r²SCAN", "starting_structure": "a calculated one from the Alexandria database"}, "ground_state": {"method": "r²SCAN", "program": "dft", "energy_above_hull_meV_per_atom": 61, "magnetic_order": "none"}, "notes_on_the_results": {"notes": ["The free electrons' plasma energy is 3.45 eV (3.7 along a, 3.5 along b and 3.2 along c). The plasmon is given for light polarised along a, where the crystal conducts best. That polarisation's ε₁ first rises through zero at 8.44 eV, but with an ε₂ of 3.9 that is too damped to count as a plasmon. With such a loss a zero counts only if its width is under a fifth of its energy, and this one's width is more than that energy. The lowest zero that is sharp, or has little loss, is the plasmon at 21.97 eV.", "For light polarised along a, the ε₂ of the transitions between bands is already over 1 at 0.3 eV, the lowest energy that is looked at, so no onset is given. A clear window, in which it stays under 1 just above the plasmon, is looked for only where the plasmon lies under 5 eV.", "At 633 nm, depending on the polarisation, it reflects 64% along a, 69% along b and 67% along c, a contrast of 5 points.", "The absorption of a small sphere of it in water has no strong, clear peak between 0.5 and 5 eV, but rises to 75 μm² per μm³ by 5 eV. The sphere's plasmon needs ε₁ near −3.5 and a small ε₂.", "From 6.37 eV to 7.05 eV, ε₁ is negative for one polarisation and positive for another, and that is the widest of several such stretches. But to count as hyperbolic it has to be larger in size than ε₂ in both, and no such range is 0.05 eV wide. Within that stretch it comes nearest at 6.68 eV, where ε is −0.80 + 5.8i along a, −0.64 + 5.5i along b and 0.14 + 5.5i along c."]}, "run_times": {"this_property": ["r²SCAN single point with independent-particle optics (16 atoms, 240 k-points, 120-point k-mesh for the optics, 292 bands, k·p interpolation between the k-points): 6.0 min on 4 vCPUs (Intel Xeon)."]}}